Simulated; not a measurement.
{"formula": "C4H10O3S", "space_group": "P2_1/c", "property": "electric field gradients and quadrupole couplings", "method": {"name": "r²SCAN+rVV10", "program": "dft", "known_error": "In our tests on 74 crystals, 83 quadrupole couplings of various elements lay typically 10% from the measured ones, and within 25% four times in five, though small ones can be far off."}, "notes": ["The gradients are for atoms at rest. Vzz is the tensor's principal value of largest size. A coupling is the size of eQVzz/h, for the isotope's tabulated quadrupole moment Q (Stone, IAEA, INDC(NDS)-0833, 2021). A site's number counts its element's sites in the structure's order.", "Our tests had no ²H. Where water or a CH₃, NH₃ or NH₄ group turns, a measured coupling is an average, and can be far smaller.", "The remaining notes are on the crystal's structure and ground state.", "In a crystal of molecules, the gap in r²SCAN+rVV10 was typically 35 to 45% narrower than by G₀W₀ in our tests."], "caution": "Some of these results are doubtful; see the notes after them.", "values": {"sites": {"C1": {"Vzz_1e21_V_per_m2": 3.3, "asymmetry": 0.39}, "C2": {"Vzz_1e21_V_per_m2": 2.46, "asymmetry": 0.24}, "C3": {"Vzz_1e21_V_per_m2": 2.27, "asymmetry": 0.24}, "C4": {"Vzz_1e21_V_per_m2": 3.3, "asymmetry": 0.31}, "H1": {"Vzz_1e21_V_per_m2": 2.6, "asymmetry": 0.07, "isotope": "2H", "quadrupole_coupling_size_MHz": 0.18, "highest_NQR_line_MHz": 0.138}, "H2": {"Vzz_1e21_V_per_m2": 2.63, "asymmetry": 0.07, "isotope": "2H", "quadrupole_coupling_size_MHz": 0.182, "highest_NQR_line_MHz": 0.14}, "H3": {"Vzz_1e21_V_per_m2": 3.34, "asymmetry": 0.16, "isotope": "2H", "quadrupole_coupling_size_MHz": 0.231, "highest_NQR_line_MHz": 0.182}, "H4": {"Vzz_1e21_V_per_m2": 2.67, "asymmetry": 0.03, "isotope": "2H", "quadrupole_coupling_size_MHz": 0.184, "highest_NQR_line_MHz": 0.14}, "H5": {"Vzz_1e21_V_per_m2": 2.69, "asymmetry": 0.02, "isotope": "2H", "quadrupole_coupling_size_MHz": 0.186, "highest_NQR_line_MHz": 0.14}, "H6": {"Vzz_1e21_V_per_m2": 2.62, "asymmetry": 0.06, "isotope": "2H", "quadrupole_coupling_size_MHz": 0.181, "highest_NQR_line_MHz": 0.139}, "H7": {"Vzz_1e21_V_per_m2": 3.33, "asymmetry": 0.16, "isotope": "2H", "quadrupole_coupling_size_MHz": 0.23, "highest_NQR_line_MHz": 0.182}, "H8": {"Vzz_1e21_V_per_m2": 2.66, "asymmetry": 0.02, "isotope": "2H", "quadrupole_coupling_size_MHz": 0.184, "highest_NQR_line_MHz": 0.139}, "H9": {"Vzz_1e21_V_per_m2": 2.57, "asymmetry": 0.04, "isotope": "2H", "quadrupole_coupling_size_MHz": 0.178, "highest_NQR_line_MHz": 0.135}, "H10": {"Vzz_1e21_V_per_m2": 2.59, "asymmetry": 0.07, "isotope": "2H", "quadrupole_coupling_size_MHz": 0.179, "highest_NQR_line_MHz": 0.137}, "O1": {"Vzz_1e21_V_per_m2": 16.0, "asymmetry": 0.99, "isotope": "17O", "quadrupole_coupling_size_MHz": 9.89, "highest_NQR_line_MHz": 2.62}, "O2": {"Vzz_1e21_V_per_m2": 16.7, "asymmetry": 0.31, "Vzz_axis": "towards a neighbouring S", "isotope": "17O", "quadrupole_coupling_size_MHz": 10.3, "highest_NQR_line_MHz": 3.05}, "O3": {"Vzz_1e21_V_per_m2": -16.0, "asymmetry": 0.98, "isotope": "17O", "quadrupole_coupling_size_MHz": 9.93, "highest_NQR_line_MHz": 2.63}, "S": {"Vzz_1e21_V_per_m2": -19.6, "asymmetry": 0.52, "isotope": "33S", "quadrupole_coupling_size_MHz": 32.9, "highest_NQR_line_MHz": 17.2}}}, "structure": {"cell": {"a": 10.969, "b": 4.669, "c": 14.166, "beta": 123.43}, "sites": [["C", "4e", 0.0124, 0.22, 0.1353], ["C", "4e", 0.1407, 0.6945, 0.9019], ["C", "4e", 0.4285, 0.6704, 0.0608], ["C", "4e", 0.4346, 0.246, 0.8279], ["H", "4e", 0.0387, 0.1946, 0.5764], ["H", "4e", 0.0881, 0.1821, 0.7184], ["H", "4e", 0.1005, 0.6409, 0.6311], ["H", "4e", 0.1544, 0.4624, 0.9119], ["H", "4e", 0.1674, 0.7288, 0.3424], ["H", "4e", 0.3451, 0.1153, 0.3139], ["H", "4e", 0.3441, 0.6182, 0.2548], ["H", "4e", 0.4061, 0.0585, 0.5588], ["H", "4e", 0.4366, 0.7296, -0.0102], ["H", "4e", 0.448, 0.2156, 0.2576], ["O", "4e", 0.0218, 0.5829, 0.6404], ["O", "4e", 0.2381, 0.7348, 0.1192], ["O", "4e", 0.4036, 0.5462, 0.3327], ["S", "4e", 0.2706, 0.6393, 0.5359]], "relaxed_in": "r²SCAN+rVV10", "starting_structure": "a measured one from the Crystallography Open Database"}, "ground_state": {"method": "r²SCAN+rVV10", "program": "dft", "energy_above_hull_meV_per_atom": 179, "magnetic_order": "none"}, "notes_on_the_results": {"notes": ["By Löwdin's projections, O1's p orbital along the axis of Vzz holds 1.33 electrons, and the two across it 1.80 each on average; O2's p orbital along the axis of Vzz holds 1.36 electrons, and the two across it 1.82 each on average; O3's p orbital along the axis of Vzz holds 1.92 electrons, and the two across it 1.50 each on average. These counts move charge from anions to cations, so they compare only between sites with like neighbours, and to about 0.03 electron. In our tests such counts followed large changes of a gradient, but not always those of about 10%.", "Where the asymmetry is near 1, Vzz's sign and axis say little."]}, "run_times": {"this_property": ["r²SCAN+rVV10 single point with electric field gradients (72 atoms, 60 k-points): 41 s on 16 vCPUs (Intel Xeon).", "r²SCAN+rVV10 single point (72 atoms, 60 k-points): 31 s on 16 vCPUs (Intel Xeon).", "Together these used 19 vCPU-minutes."]}}